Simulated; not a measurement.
{"formula": "TiCrCo", "space_group": "Amm2", "property": "relaxed structure and formation energy", "method": {"name": "r²SCAN", "program": "dft", "known_error": "On magnetic metals in our tests, it missed measured formation enthalpies by 0.08 eV per atom and volumes by 2% on average. Its competing phases and elements may have used any of our builds. Put on one zero, their energies agreed within 0.13 meV per atom in nine of ten, but about one magnetic run in fifty ended in another state."}, "notes": ["A learned potential took the relaxation's first steps, and DFT finished it. No distortion of lower symmetry was looked for, except any that an order of spins or orbitals brings, so the crystal may be unstable against one.", "The hull is built from a list of measured and predicted phases of these elements, in the same method. Most of those were relaxed by a learned potential and then loosely by DFT, which in a few left the potential's cell as it was.", "In our tests the cohesive energies of 22 transition metals missed by 0.4 eV per atom on average, and a compound carries its elements' errors in proportion.", "The states at the Fermi level are averaged over about 0.1 eV.", "A label such as Ti1 counts that element's sites, in the structure's order.", "Our list of phases has no other structure of this formula, so none was compared.", "r²SCAN puts the magnetic metals Cr, Fe and Co too low in energy beside many of their compounds, so one that has been made can seem unstable, most of all where that element is among its competing phases. In our tests, the formation energies of CoSb, Co₂P, Zr₂Co, HfCo₂, FeGe, FeSi and Cr₃Si lay about 0.1 to 0.2 eV per atom above measured ones, but those of Pt's alloys with Cr or Fe (CrPt₃, FePt, FePt₃ and Fe₃Pt) lay about as far below.", "r²SCAN can give a metal moments that are too large, or that the real one lacks, and can choose the wrong order."], "caution": "Some of these results are doubtful; see the notes after them.", "values": {"formation_energy_eV_per_atom": -0.047, "energy_above_hull_meV_per_atom": 225, "cohesive_energy_eV_per_atom": 4.35, "band_gap_eV": 0.0, "states_at_fermi_level_per_eV_per_atom": 0.88, "unenhanced_sommerfeld_coefficient_mJ_per_K2_per_mol_of_atoms": 2.08, "density_g_per_cm3": 6.83, "volume_Å3_per_atom": 12.87, "magnetic_order": "ferrimagnetic", "kind_of_order_is_decided_in_this_method": false, "net_moment_μB_per_formula_unit": 0.63, "dimensions_of_bonding": 3, "is_polar": true, "nearest_neighbours_Å": {"Co–Co": 2.32, "Cr–Cr": 2.33, "Cr–Co": 2.34, "Ti–Co": 2.74, "Ti–Cr": 2.76}, "neighbours": {"Ti1": "5 Co (2 at 2.74, 1 at 2.76 and 2 at 2.80 Å), 7 Cr (4 at 2.81, 2 at 2.83 and 1 at 2.85 Å) and 4 Ti (1 at 2.91 and 3 at 2.94 Å)", "Ti2": "5 Cr (2 at 2.76, 2 at 2.79 and 1 at 2.87 Å), 7 Co at 2.76 to 2.82 Å and 4 Ti (1 at 2.87 and 3 at 2.94 Å)", "Cr1": "4 Co (3 at 2.37 and 1 at 2.45 Å), 2 Cr at 2.40 Å and 6 Ti at 2.79 to 2.87 Å [icosahedron]", "Cr2": "4 Cr (1 at 2.33, 2 at 2.40 and 1 at 2.44 Å), 2 Co at 2.34 and 2.50 Å and 6 Ti (2 at 2.76, 2 at 2.81 and 2 at 2.83 Å) [icosahedron]", "Co1": "6 Cr (2 at 2.34, 2 at 2.45 and 2 at 2.50 Å) and 6 Ti (2 at 2.76 and 4 at 2.80 Å) [icosahedron]", "Co2 and Co3": "4 Co at 2.32 to 2.49 Å, 2 Cr at 2.37 Å and 6 Ti at 2.74 to 2.82 Å [icosahedron]"}, "lowest_mixture_of_other_formulas": [{"formula": "TiCo", "space_group": "Pm-3m", "share_of_atoms": 0.667, "formation_energy_eV_per_atom": -0.408, "structure_is_from": "the Materials Project"}, {"formula": "Cr", "share_of_atoms": 0.333}], "energy_above_that_mixture_meV_per_atom": 225}, "structure": {"cell": {"a": 7.688, "b": 4.769, "c": 8.421}, "sites": [["Ti", "4c", 0.1894, 0, 0], ["Ti", "4c", 0.3132, 0, 0.3303], ["Cr", "4c", 0.2535, 0, 0.6669], ["Cr", "4d", 0, 0.2443, 0.2503], ["Co", "2a", 0, 0, 0.4912], ["Co", "2b", 0.5, 0, 0.8367], ["Co", "4e", 0.5, 0.2434, 0.0797]], "relaxed_in": "r²SCAN", "before_relaxation": {"source": "a guess, made by putting other elements into another crystal's structure, and relaxing or resizing it with learned potentials", "space_group": "Amm2", "cell": {"a": 7.598, "b": 4.743, "c": 8.348}, "sites": [["Ti", "4c", 0.1921, 0, 0], ["Ti", "4c", 0.3173, 0, 0.3294], ["Cr", "4c", 0.2559, 0, 0.6656], ["Cr", "4d", 0, 0.2472, 0.2497], ["Co", "2a", 0, 0, 0.4917], ["Co", "2b", 0.5, 0, 0.8359], ["Co", "4e", 0.5, 0.244, 0.0785]]}}, "notes_on_the_results": {"notes": ["The formation energy is relative to ω-Ti (lower in r²SCAN than its usual form), antiferromagnetic bcc Cr and ferromagnetic fcc Co (lower in r²SCAN than its usual form).", "The relaxed crystal is itself among the listed phases, one built by analogy with a form of TiCrMn.", "The magnetic order is undecided, since the lowest states are too close to rank with confidence."]}, "run_times": {"relaxation_and_ground_state": ["The learned potential PET-OMat, first guess at the structure, which DFT may not use (12 atoms): 7 s on 4 vCPUs (AMD EPYC).", "r²SCAN single point, 3 runs (12 atoms): from 21 s to 26 s (both of those: 75 k-points, spin-polarised) on 4 vCPUs (AMD EPYC), summing to 70 s.", "r²SCAN single point, 73 runs (spin-polarised): from 14 s to 2.1 min (both of those: 12 atoms, 320 k-points, light settings) on 16 vCPUs (AMD EPYC), summing to 60 min.", "r²SCAN relaxation, 7 runs: from 22 s (12 atoms, 256 k-points, 7 steps) to 4.7 min (24 atoms, 128 k-points, spin-polarised, 8 steps) on 16 vCPUs (AMD EPYC), summing to 11 min.", "r²SCAN single point, 7 runs (12 atoms, spin-polarised, light settings): from 53 s (288 k-points) to 5.4 min (320 k-points) on 16 vCPUs (AMD EPYC), summing to 17 min.", "r²SCAN single point, 2 runs (12 atoms, 320 k-points, spin-polarised, light settings): 5.9 to 8.6 min each on 32 vCPUs (AMD EPYC).", "r²SCAN single point with band energies (12 atoms, 720 k-points, bands at 262 k-points, spin-polarised): 65 s on 16 vCPUs (AMD EPYC).", "Together these used 31 vCPU-hours."]}}